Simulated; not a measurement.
{"formula": "Ca2Fe2As2N", "space_group": "C2/m", "property": "relaxed structure and formation energy", "method": {"name": "r²SCAN", "program": "dft", "known_error": "On compounds other than oxides and halides in our tests, it missed measured formation enthalpies by 0.06 eV per atom and volumes by 1.6% on average. Its competing phases and elements may have used any of our builds. Put on one zero, their energies agreed within 0.13 meV per atom in nine of ten, but about one magnetic run in fifty ended in another state."}, "notes": ["A learned potential took the relaxation's first steps, and DFT finished it. No distortion of lower symmetry was looked for, except any that an order of spins or orbitals brings, so the crystal may be unstable against one.", "The hull is built from a list of measured and predicted phases of these elements, in the same method. Most of those were relaxed by a learned potential and then loosely by DFT, which in a few left the potential's cell as it was.", "In our tests the cohesive energies of 22 transition metals missed by 0.4 eV per atom on average, and a compound carries its elements' errors in proportion.", "Our list of phases has no other structure of this formula, so none was compared.", "Its gap is called direct or indirect in the zone of the magnetic cell, which is 4 times as large as the crystal's primitive cell and folds its bands.", "r²SCAN's large moments can open a gap in a chalcogenide or pnictide of Fe, Co or Ni that is really a metal, as FeSe is, though a real gap may also be over twice as wide.", "r²SCAN can choose the wrong magnetic order, or give one to a crystal that really has none."], "caution": "Some of these results are doubtful; see the notes after them.", "values": {"formation_energy_eV_per_atom": -0.887, "energy_above_hull_meV_per_atom": 0, "cohesive_energy_eV_per_atom": 4.32, "band_gap_eV": 0.33, "gap_is_direct": false, "least_direct_gap_eV": 0.4, "density_g_per_cm3": 4.75, "volume_Å3_per_atom": 17.75, "magnetic_order": "antiferromagnetic", "kind_of_order_is_decided_in_this_method": true, "net_moment_μB_per_formula_unit": 0.0, "dimensions_of_bonding": 3, "is_polar": false, "nearest_neighbours_Å": {"Fe–N": 1.84, "Fe–As": 2.42, "Ca–N": 2.58}, "neighbours": {"Ca": "2 N at 2.58 Å (95° apart), 5 As (1 at 2.97, 2 at 3.12 and 2 at 3.21 Å) and 2 Fe at 3.11 Å", "Fe": "1 N at 1.84 Å, 3 As (2 at 2.42 and 1 at 2.45 Å) and 2 Fe at 2.84 Å [FeNAs₃ tetrahedron, angles 103 to 113°]", "As": "3 Fe (2 at 2.42 and 1 at 2.45 Å) and 5 Ca (1 at 2.97, 2 at 3.12 and 2 at 3.21 Å)", "N": "2 Fe at 1.84 Å (180° apart) and 4 Ca at 2.58 Å"}, "shortest_distances_of_other_pairs_Å": {"Ca–Ca": 3.49}, "lowest_mixture_of_other_formulas": [{"formula": "CaFe2AsN", "space_group": "Cmcm", "share_of_atoms": 0.714, "formation_energy_eV_per_atom": -0.68, "structure_is_from": "Alexandria"}, {"formula": "CaAs", "space_group": "P-62m", "share_of_atoms": 0.286, "formation_energy_eV_per_atom": -1.288, "structure_is_from": "the Materials Project"}], "energy_above_that_mixture_meV_per_atom": -33}, "structure": {"cell": {"a": 11.124, "b": 3.803, "c": 6.901, "beta": 121.65}, "sites": [["Ca", "4i", 0.4493, 0, 0.7137], ["Fe", "4i", 0.1835, 0, 0.0662], ["As", "4i", 0.1803, 0, 0.7079], ["N", "2a", 0, 0, 0]], "relaxed_in": "r²SCAN", "before_relaxation": {"source": "a calculated one from the Alexandria database", "space_group": "C2/m", "cell": {"a": 10.829, "b": 3.831, "c": 6.82, "beta": 124.12}, "sites": [["Ca", "4i", 0.4455, 0, 0.7078], ["Fe", "4i", 0.1817, 0, 0.066], ["As", "4i", 0.1807, 0, 0.7218], ["N", "2a", 0, 0, 0]]}}, "notes_on_the_results": {"notes": ["Through its 5 As and 2 N, Ca shares faces with 3 Ca, edges with 5 Ca and 6 Fe, and corners with 6 Ca and 7 Fe. Through its 3 As and 1 N, Fe shares edges with 6 Ca and 2 Fe, and corners with 7 Ca and 3 Fe (Fe–N/As–Fe 103 to 180°).", "The formation energy is relative to fcc Ca, ferromagnetic bcc Fe, black As (not its usual form) and N₂ molecules.", "In its magnetic order, a distortion shifts atoms by up to 0.04 Å, which is averaged out in the structure that is given."]}, "run_times": {"relaxation_and_ground_state": ["The learned potential PET-OMat, first guess at the structure, which DFT may not use (7 atoms): 10 s on 4 vCPUs (AMD EPYC).", "r²SCAN single point, 2 runs (7 atoms): 13 s (432 k-points, light settings) and 17 s (100 k-points, spin-polarised) on 4 vCPUs (AMD EPYC).", "r²SCAN single point, 39 runs (spin-polarised): from 9 s (7 atoms, 360 k-points, light settings) to 99 s (28 atoms, 240 k-points) on 16 vCPUs (AMD EPYC), summing to 14 min.", "r²SCAN relaxation, 12 runs (spin-polarised): from 18 s (14 atoms, 144 k-points, 3 steps) to 77 s (28 atoms, 90 k-points, 7 steps) on 16 vCPUs (AMD EPYC), summing to 7.8 min.", "r²SCAN single point with band energies, 5 runs (28 atoms, 240 k-points, spin-polarised): from 73 s (bands at 10 k-points) to 2.3 min (bands at 99 k-points) on 16 vCPUs (AMD EPYC), summing to 7.7 min.", "Together these used 8.0 vCPU-hours."]}}